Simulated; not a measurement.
{"formula": "Li2V2SeS3", "space_group": "P3m1", "property": "band gap", "method": {"name": "HSE06, without phonons or spin–orbit coupling", "program": "dft", "known_error": "In our tests on 44 magnetic insulators of 3d metals, HSE06 missed the measured gap, mostly an edge of absorption, by 0.7 eV on average, and was usually too wide."}, "notes": ["Whether the gap is direct is judged in the zone of the magnetic cell, which is 4 times as large as the crystal's primitive cell and folds its bands.", "HSE06 can open a false gap in a magnetic chalcogenide, pnictide or intermetallic compound of V, Cr, Fe, Co or Ni that is really a metal, or make a real gap far too wide: in one of our tests three times the measured one.", "The remaining notes are on the crystal's structure and ground state.", "A non-collinear magnetic order, of which none was calculated, may be lower.", "r²SCAN can choose the wrong magnetic order, or give one to a crystal that really has none."], "caution": "The crystal's structure or ground state is in some doubt; see the notes after the results.", "structure": {"cell": {"a": 3.356, "c": 12.825}, "sites": [["Li", "1a", 0, 0, 0], ["Li", "1a", 0, 0, 0.4897], ["V", "1a", 0, 0, 0.2425], ["V", "1a", 0, 0, 0.7302], ["Se", "1b", "1/3", "2/3", 0.8553], ["S", "1b", "1/3", "2/3", 0.618], ["S", "1c", "2/3", "1/3", 0.1283], ["S", "1c", "2/3", "1/3", 0.3561]], "relaxed_in": "r²SCAN", "starting_structure": "a calculated one from the Open Quantum Materials Database"}, "values": {"band_gap_eV": 1.07, "gap_type": "indirect", "least_direct_gap_eV": 1.21}, "ground_state": {"method": "r²SCAN", "program": "dft", "energy_above_hull_meV_per_atom": null, "band_gap_eV": 0.19, "magnetic_order": "antiferromagnetic"}, "notes_on_the_results": {"notes": ["The remaining notes are on the crystal's structure and ground state.", "In its magnetic order, a distortion shifts atoms by up to 0.01 Å, which is averaged out in the structure that is given.", "Calculated moments can open a gap as narrow as this crystal's in one that is really a metal, as r²SCAN's do in TaSe₂, though a real gap may also be wider."]}, "run_times": {"this_property": ["HSE06 single point with band energies (32 atoms, 18 k-points, bands at 9 k-points, spin-polarised): 4.9 min on 16 vCPUs (Intel Xeon).", "PBEsol+U single point (32 atoms, 9 k-points, spin-polarised): 75 s on 4 vCPUs (Intel Xeon).", "PBEsol+U single point (32 atoms, 9 k-points, spin-polarised): 25 s on 16 vCPUs (Intel Xeon).", "PBEsol+U search for the lowest filling of the orbitals (32 atoms, 9 k-points, spin-polarised, light settings): 3.6 min on 4 vCPUs (Intel Xeon).", "HSE06 single point with band energies (32 atoms, 18 k-points, bands at 9 k-points, spin-polarised): 12 min on 32 vCPUs (Intel Xeon).", "Together these used 8.3 vCPU-hours."]}}